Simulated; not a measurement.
{"formula": "CsNaSeF6", "space_group": "P312", "property": "relaxed structure and formation energy", "method": {"name": "r²SCAN", "program": "dft", "known_error": "On oxides and halides in our tests, it missed measured formation enthalpies by 0.07 eV per atom and volumes by 1% on average. Its competing phases and elements may have used any of our builds. Put on one zero, their energies agreed within 0.13 meV per atom in nine of ten, but about one magnetic run in fifty ended in another state."}, "notes": ["A learned potential took the relaxation's first steps, and DFT finished it. No distortion of lower symmetry was looked for, except any that an order of spins or orbitals brings, so the crystal may be unstable against one.", "The hull is built from a list of measured and predicted phases of these elements, in the same method. Most of those were relaxed by a learned potential and then loosely by DFT, which in a few left the potential's cell as it was.", "The formation energy is relative to bcc Cs, bcc Na, trigonal Se and F₂ molecules.", "Our list of phases has no other structure of this formula, so none was compared.", "The gap of a halide in r²SCAN is typically 25 to 35% too narrow, by our tests."], "values": {"formation_energy_eV_per_atom": -2.34, "energy_above_hull_meV_per_atom": 75, "cohesive_energy_eV_per_atom": 3.4, "band_gap_eV": 4.85, "gap_is_direct": false, "least_direct_gap_eV": 4.91, "density_g_per_cm3": 3.18, "volume_Å3_per_atom": 20.22, "magnetic_order": "none", "dimensions_of_bonding": 3, "is_polar": false, "nearest_neighbours_Å": {"Se–F": 1.95, "Na–F": 2.3, "Cs–F": 3.0}, "neighbours": {"Cs": "6 F at 3.00 Å [CsF₆ octahedron, angles 79 to 107°]", "Na": "6 F at 2.30 Å", "Se": "6 F at 1.95 Å [SeF₆ octahedron, angles 85 to 95°]", "F": "1 Se at 1.95 Å, 1 Na at 2.30 Å and 1 Cs at 3.00 Å"}, "lowest_mixture_of_other_formulas": [{"formula": "CsSeF5", "space_group": "Pnma", "share_of_atoms": 0.778, "formation_energy_eV_per_atom": -2.262, "structure_is_by_analogy": true}, {"formula": "NaF", "space_group": "Fm-3m", "share_of_atoms": 0.222, "formation_energy_eV_per_atom": -2.951, "structure_is_from": "the Materials Project"}], "energy_above_that_mixture_meV_per_atom": 75}, "structure": {"cell": {"a": 5.761, "c": 6.33}, "sites": [["Cs", "1a", 0, 0, 0], ["Na", "1d", "1/3", "2/3", 0.5], ["Se", "1f", "2/3", "1/3", 0.5], ["F", "6l", 0.4015, 0.0449, 0.6761]], "relaxed_in": "r²SCAN", "before_relaxation": {"source": "a calculated one from the Alexandria database", "space_group": "P312", "cell": {"a": 5.877, "c": 6.296}, "sites": [["Cs", "1a", 0, 0, 0], ["Na", "1d", "1/3", "2/3", 0.5], ["Se", "1f", "2/3", "1/3", 0.5], ["F", "6l", 0.4042, 0.0473, 0.6789]]}}, "notes_on_the_results": {"notes": ["Through its 6 F, Na shares edges with 3 Se. Through its 6 F, Se shares edges with 3 Na. That count leaves out Cs.", "No moments survive from a start with parallel spins.", "The band gap is indirect, from a point near k = (0.66, −0.32, 0.2) to A. The least direct gap lies at A. Here k is in the reciprocal axes of the conventional cell."]}, "run_times": {"relaxation_and_ground_state": ["The learned potential PET-MAD, first guess at the structure, which DFT may not use (9 atoms): 12 s on 4 vCPUs (AMD EPYC).", "r²SCAN single point, 2 runs (9 atoms): 9 s (4×4×4 k-mesh, spin-polarised) and 14 s (294 k-points) on 4 vCPUs (AMD EPYC).", "r²SCAN relaxation (9 atoms, 4×4×4 k-mesh, 4 steps): 9 s on 4 vCPUs (AMD EPYC).", "r²SCAN single point with band energies, 3 runs (9 atoms, 4×4×4 k-mesh): from 9 s (bands at 12 k-points) to 24 s (bands at 63 k-points) on 4 vCPUs, summing to 47 s.", "Together these used 6.1 vCPU-minutes."]}}